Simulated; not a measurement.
{"formula": "InHfIrO6", "space_group": "P4_2nm", "property": "relaxed structure and formation energy", "method": {"name": "r²SCAN", "program": "Our DFT code, and our DFT code for spin–orbit coupling, in r²SCAN's locally collinear form", "known_error": "On oxides and halides in our tests, it missed measured formation enthalpies by 0.07 eV per atom and volumes by 1% on average. Its competing phases and elements may have used any of our builds. Put on one zero, their energies agreed within 0.13 meV per atom in nine of ten, but about one magnetic run in fifty ended in another state."}, "notes": ["A learned potential took the relaxation's first steps, and DFT finished it. No distortion of lower symmetry was looked for, except any that an order of spins or orbitals brings, so the crystal may be unstable against one.", "The values with spin–orbit coupling rest on a further run, with no atom moved and the spins started along c. All the others leave it out. In our tests on six compounds, our DFT code and VASP differed by 0.01 eV per atom on average in the coupling's effect on the formation energy.", "The hull is built from a list of measured and predicted phases of these elements, in the same method. Most of those were relaxed by a learned potential and then loosely by DFT, which in a few left the potential's cell as it was.", "In our tests the cohesive energies of 22 transition metals missed by 0.4 eV per atom on average, and a compound carries its elements' errors in proportion.", "A label such as O1 counts that element's sites, in the structure's order.", "Our list of phases has no other structure of this formula, so none was compared.", "Its gap is called direct or indirect in the zone of the magnetic cell, which is twice as large as the crystal's primitive cell and folds its bands.", "The magnetic orders were compared without spin–orbit coupling, which is strong on Ir, and can change which is lowest.", "r²SCAN can choose the wrong magnetic order, or give one to a crystal that really has none."], "caution": "Some of these results are doubtful; see the notes after them.", "values": {"formation_energy_eV_per_atom": -2.028, "energy_above_hull_meV_per_atom": 71, "cohesive_energy_eV_per_atom": 5.69, "band_gap_eV": 0.57, "gap_is_direct": false, "least_direct_gap_eV": 0.64, "density_g_per_cm3": 8.86, "volume_Å3_per_atom": 12.12, "magnetic_order": "antiferromagnetic", "kind_of_order_is_decided_in_this_method": true, "net_moment_μB_per_formula_unit": 0.0, "formation_energy_with_spin_orbit_eV_per_atom": -2.042, "band_gap_with_spin_orbit_eV": 0.6, "dimensions_of_bonding": 3, "is_polar": true, "nearest_neighbours_Å": {"Ir–O": 1.92, "Hf–O": 2.07, "In–O": 2.12}, "neighbours": {"In": "6 O (2 at 2.12, 2 at 2.16 and 2 at 2.20 Å) [InO₆ octahedron, angles 73 to 103°]", "Hf": "6 O (4 at 2.07 and 2 at 2.12 Å) [HfO₆ octahedron, angles 74 to 100°]", "Ir": "6 O (2 at 1.92, 2 at 1.98 and 2 at 1.99 Å) [IrO₆ octahedron, angles 77 to 101°]", "O1": "1 Ir at 1.99 Å, 1 Hf at 2.07 Å and 1 In at 2.12 Å", "O2": "1 Ir at 1.98 Å, 1 Hf at 2.07 Å and 1 In at 2.16 Å", "O3": "1 Ir at 1.92 Å, 1 Hf at 2.12 Å and 1 In at 2.20 Å"}, "shortest_distances_of_other_pairs_Å": {"Hf–Ir": 3.22, "In–Ir": 3.23, "In–Hf": 3.23}, "lowest_mixture_of_other_formulas": [{"formula": "HfO2", "space_group": "P2_1/c", "share_of_atoms": 0.333, "formation_energy_eV_per_atom": -3.802, "structure_is_from": "the Materials Project"}, {"formula": "IrO2", "space_group": "P4_2/mnm", "share_of_atoms": 0.333, "formation_energy_eV_per_atom": -0.949, "structure_is_from": "the Materials Project"}, {"formula": "In2O3", "space_group": "Ia-3", "share_of_atoms": 0.278, "formation_energy_eV_per_atom": -1.851, "structure_is_from": "the Materials Project"}, {"formula": "O2", "space_group": "C2/m", "share_of_atoms": 0.056, "formation_energy_eV_per_atom": -0.028, "structure_is_from": "the Materials Project"}], "energy_above_that_mixture_meV_per_atom": 71}, "structure": {"cell": {"a": 4.748, "c": 9.675}, "sites": [["In", "2a", 0, 0, 0], ["Hf", "2a", 0, 0, 0.334], ["Ir", "2a", 0, 0, 0.6665], ["O", "4c", 0.1851, 0.1851, 0.5052], ["O", "4c", 0.1928, 0.1928, 0.8207], ["O", "4c", 0.2137, 0.2137, 0.173]], "relaxed_in": "r²SCAN", "before_relaxation": {"source": "a calculated one from the Alexandria database", "space_group": "P4_2nm", "cell": {"a": 4.803, "c": 9.743}, "sites": [["In", "2a", 0, 0, 0], ["Hf", "2a", 0, 0, 0.3336], ["Ir", "2a", 0, 0, 0.6665], ["O", "4c", 0.1839, 0.1839, 0.5045], ["O", "4c", 0.1945, 0.1945, 0.8205], ["O", "4c", 0.2129, 0.2129, 0.1747]]}}, "notes_on_the_results": {"notes": ["Through its 6 O, In shares edges with 1 Hf and 1 Ir, and corners with 4 Hf and 4 Ir. Through its 6 O, Hf shares edges with 1 In and 1 Ir, and corners with 4 In and 4 Ir. Through its 6 O, Ir shares edges with 1 In and 1 Hf, and corners with 4 In and 4 Hf.", "The formation energy is relative to tetragonal In, hcp Hf, fcc Ir and O₂ molecules.", "Without a U, the gap in r²SCAN of a compound with moments on an open d shell can be several times too narrow.", "By the formula's charges, its Ir has four 5d electrons, and in an octahedron spin–orbit coupling usually leaves such an ion with no moment (J = 0). So the real crystal may well have no moments on Ir, and no order of them. In our tests K₂OsBr₆ and Ba₂YIrO₆ kept their moments even with the coupling, though both are really non-magnetic (Warzanowski et al., doi:10.1103/PhysRevB.108.125120, 2023; and Hammerath et al., arXiv:1707.06027, 2017).", "The two runs' gaps are 0.63 eV with the coupling and 0.59 eV without it, and the gap that is given adds that change to the ground state's own.", "With spin–orbit coupling, Ir's spin density can point many ways within each atom, and r²SCAN has no unique form for that. The run with it takes the locally collinear form, which follows the spin's direction at each point. The gap and Ir's spin can depend strongly on that choice, and on the code. The projected form, which is our DFT code's default and takes only the spin along one axis, tends to give narrower gaps, and the multicollinear form wider ones. None is known to be the most accurate. We haven't tested this form's energies or densities of states against another code."]}, "run_times": {"relaxation_and_ground_state": ["The learned potential PET-MAD, first guess at the structure, which DFT may not use (18 atoms): 11 s on 4 vCPUs (Intel Xeon).", "Our DFT code, r²SCAN single point, 7 runs (18 atoms): from 13 s (100 k-points, light settings) to 42 s (192 k-points, spin-polarised) on 4 vCPUs (AMD EPYC), summing to 3.1 min.", "Our DFT code, r²SCAN single point, 9 runs (spin-polarised): from 16 s (18 atoms, 200 k-points) to 39 s (36 atoms, 100 k-points) on 16 vCPUs (AMD EPYC), summing to 3.9 min.", "Our DFT code, r²SCAN relaxation, 3 runs (spin-polarised): from 19 s to 41 s (both of those: 36 atoms, 75 k-points, 5 steps) on 16 vCPUs (AMD EPYC), summing to 82 s.", "Our DFT code, r²SCAN single point with band energies, 3 runs (36 atoms, 100 k-points, spin-polarised): from 45 s (bands at 21 k-points) to 61 s (bands at 35 k-points) on 16 vCPUs (AMD EPYC), summing to 2.6 min.", "Our DFT code, r²SCAN single point with band energies (36 atoms, 32 k-points, bands at 11 k-points, spin-polarised): 47 s on 16 vCPUs (Intel Xeon).", "Our DFT code, r²SCAN+SOC single point with band energies (36 atoms, 32 k-points, bands at 11 k-points, with a search for the band edges over many further k-points): 4.5 min on 16 vCPUs (Intel Xeon).", "Together these used 3.7 vCPU-hours."]}}